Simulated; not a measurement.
{"formula": "SrSc2O4", "space_group": "Cmcm", "property": "Seebeck coefficient against doping and temperature", "of": {"carriers": "holes"}, "method": {"name": "Boltzmann equation at a constant relaxation time, on r²SCAN's bands with spin–orbit coupling", "program": "The DFT code and BoltzTraP2 26.3.1", "known_error": "In our only tests with gaps over 1 eV in r²SCAN, on three oxides and TiCoSb, whose gaps reach 2.2 eV, it fell short of all 14 measured coefficients, typically by a third. Our checks add no k-points between the lines that a note describes, so a value can occasionally be off by several times what they show, above all where many bands cross near an edge, as in a supercell."}, "notes": ["Each mass is that of one parabolic band with as many holes and the same conductivity or Seebeck coefficient.", "The values without an axis are for grains of all orientations side by side.", "While one sign of carrier conducts, the coefficient depends on how the relaxation time changes with energy, and not on its length. The second set of values has scattering in proportion to the density of states, which in doped crystals missed measurements by more, nearly always falling short, and sometimes had the wrong sign.", "Doping only moves the Fermi level in the static crystal's bands, which is crude at 10²¹ per cm³. Phonon drag and polarons are left out, and whether the crystal can be so doped or so heated isn't calculated.", "The remaining notes are on the crystal's structure and ground state.", "The gap in r²SCAN is typically 20 to 30% too narrow, by our tests."], "caution": "Some of these results are doubtful; see the notes after them.", "structure": {"cell": {"a": 3.179, "b": 10.447, "c": 10.6}, "sites": [["Sr", "4c", 0, 0.1115, 0.25], ["Sc", "8f", 0, 0.3649, 0.0706], ["O", "4a", 0, 0, 0], ["O", "4c", 0, 0.4355, 0.25], ["O", "8f", 0, 0.2629, 0.6045]], "relaxed_in": "r²SCAN", "starting_structure": "a calculated one from the Materials Project"}, "values": {"net_doping_per_cm3": [1e+18, 1e+19, 1e+20, 1e+21], "seebeck_coefficient_microvolt_per_K": {"300 K": [714, 516, 323, 156], "600 K": [812, 614, 416, 224], "900 K": [854, 656, 457, 261]}, "seebeck_coefficient_with_scattering_by_density_of_states_microvolt_per_K": {"300 K": [634, 436, 244, 102], "600 K": [757, 559, 363, 183], "900 K": [816, 618, 420, 229]}, "seebeck_coefficient_by_axis_microvolt_per_K": {"a": {"300 K": [792, 594, 397, 204], "600 K": [857, 658, 460, 260], "900 K": [884, 686, 487, 287]}, "b": {"300 K": [763, 565, 369, 186], "600 K": [845, 646, 448, 251], "900 K": [877, 679, 480, 282]}, "c": {"300 K": [679, 481, 286, 117], "600 K": [766, 568, 370, 178], "900 K": [807, 609, 411, 215]}}, "conductivity_over_relaxation_time_1e18_per_ohm_m_s": {"300 K": [0.0081, 0.081, 0.79, 6.9], "600 K": [0.0066, 0.066, 0.65, 6.2], "900 K": [0.0058, 0.058, 0.58, 5.7]}, "conductivity_over_relaxation_time_by_axis_1e18_per_ohm_m_s": {"a": {"300 K": [0.0056, 0.056, 0.57, 6.7], "600 K": [0.0073, 0.073, 0.74, 7.7], "900 K": [0.0078, 0.078, 0.78, 7.9]}, "b": {"300 K": [0.0028, 0.028, 0.28, 3.0], "600 K": [0.0031, 0.031, 0.31, 3.2], "900 K": [0.0032, 0.032, 0.32, 3.2]}, "c": {"300 K": [0.016, 0.16, 1.5, 11], "600 K": [0.0092, 0.092, 0.91, 7.8], "900 K": [0.0066, 0.066, 0.65, 5.9]}}, "fermi_level_below_the_valence_band_top_eV": {"300 K": [-0.15, -0.09, -0.03, 0.05], "600 K": [-0.36, -0.24, -0.12, 0.01], "900 K": [-0.59, -0.42, -0.24, -0.05]}, "conductivity_mass_in_electron_masses": {"300 K": [3.5, 3.5, 3.6, 4.1], "600 K": [4.3, 4.3, 4.3, 4.5], "900 K": [4.8, 4.8, 4.8, 5.0]}, "seebeck_mass_in_electron_masses": {"300 K": [5.5, 5.5, 5.7, 6.4], "600 K": [5.9, 5.9, 5.9, 5.9], "900 K": [5.4, 5.4, 5.4, 5.3]}, "highest_power_factor_over_relaxation_time_1e10_W_per_m_K2_s": {"300 K": 17, "600 K": 31, "900 K": 39}, "doping_at_that_power_factor_per_cm3": {"300 K": 1e+21, "600 K": 1e+21, "900 K": 1e+21}, "seebeck_coefficient_at_that_power_factor_microvolt_per_K": {"300 K": 156, "600 K": 224, "900 K": 261}, "gap_of_these_bands_eV": 3.32}, "ground_state": {"method": "r²SCAN", "program": "dft", "energy_above_hull_meV_per_atom": 32, "magnetic_order": "none"}, "notes_on_the_results": {"notes": ["The bands have a gap of 3.32 eV, against a gap of 3.32 eV without spin–orbit coupling.", "Within 0.3 eV of their top, the valence bands have maxima at Γ (one valley), at the zone-boundary point k = (0, 1, 0.5) (one valley, 0.06 eV lower), at Γ (one valley, 0.08 eV lower), at a point near k = (0.19, 0.01, 0.5) (2 valleys, 0.11 eV lower) and further off at other points. Here k is in the reciprocal axes of the conventional cell. Valleys with a barrier of under 15 meV between them count as one. Where two bands cross, the interpolation can make the crossing look like a valley.", "The sums count the calculated bands' states within 1.2 eV of the band edges, with BoltzTraP2's limit on the Fermi function's argument (fd._FD_XMAX) set to 60. For the second set, our script finds the mean squared velocity at each energy in bins of 0.005 meV, on up to eight randomly shifted k-meshes.", "BoltzTraP2 interpolated the bands from 434 k-points that symmetry leaves distinct, and misses further points near the edges by about 2 meV. The crystal's lattice planes lie up to 10.6 Å apart, so each k-point near a band edge was put on a line of 12 across the zone, at right angles to those planes. As a check, the sums were repeated with lines of half as many, and with a Fourier series that is smoother from one line to the next, each time with other random shifts. That changes the given tables of Seebeck coefficients and conductivities by 4% or less, with a coefficient's size taken as at least 86 μV/K and at most 500.", "The highest power factor is sought among the dopings of 10¹⁷ to 10²¹ per cm³ that give the coefficient the carriers' own sign, and leave the Fermi level within 0.5 eV of the gap. At 300, 600 and 900 K it is still rising at one of those limits.", "The remaining notes are on the crystal's structure and ground state.", "The crystal lies 32 meV per atom above another structure of this formula, one from the Materials Project in space group Pnma."]}, "run_times": {"this_property": ["r²SCAN+SOC single point with band energies, 3 runs (14 atoms, 80 k-points): from 14 s (bands at 54 k-points) to 39 s (bands at 114 k-points) on 16 vCPUs (Intel Xeon), summing to 89 s.", "r²SCAN+SOC single point with band energies, 2 runs (14 atoms, 80 k-points, bands at 127 k-points): 2.5 to 3.4 min each on 4 vCPUs (Intel Xeon).", "BoltzTraP2, band interpolation and Boltzmann transport, 3 runs (14 atoms, 12 bands): from 23 s to 29 s (both of those: 434 irreducible k-points) on 4 vCPUs (AMD EPYC), summing to 79 s.", "BoltzTraP2, band interpolation and search for valleys (14 atoms, 12 bands, 186 irreducible k-points): 3 s on 4 vCPUs (AMD EPYC).", "Together these used 53 vCPU-minutes."]}}